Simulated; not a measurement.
{"formula": "K2MnSe3", "space_group": "C2/c", "property": "band gap", "method": {"name": "HSE06, without phonons or spin–orbit coupling", "program": "dft", "known_error": "In our tests HSE06 and r²SCAN disagreed on which magnets are half-metals, as on Co₂MnSi and Co₂FeSi, and we have no test of one spin's gap against measurement."}, "notes": ["HSE06 exaggerates a metal's splitting of the spins, and can make a half-metal of one that really has no such gap, or no moments.", "The calculation keeps the crystal's symmetry, so it could miss a gap that needs orbitals or charges to order, or atoms to pair.", "The remaining notes are on the crystal's structure and ground state.", "r²SCAN+rVV10 can give a metal moments that are too large, or that the real one lacks, and can choose the wrong order."], "caution": "The crystal's structure or ground state is in some doubt; see the notes after the results.", "values": {"band_gap_eV": 0.0, "gap_of_one_spin_eV": 2.48}, "structure": {"cell": {"a": 11.98, "b": 8.701, "c": 6.497, "beta": 93.27}, "sites": [["K", "8f", 0.151, 0.1645, 0.2137], ["Mn", "4e", 0, 0.5762, 0.25], ["Se", "4e", 0, 0.848, 0.25], ["Se", "8f", 0.1398, 0.4798, 0.5005]], "relaxed_in": "r²SCAN+rVV10", "starting_structure": "a calculated one from the Alexandria database"}, "ground_state": {"method": "r²SCAN+rVV10", "program": "dft", "energy_above_hull_meV_per_atom": 83, "band_gap_eV": 0.0, "magnetic_order": "ferromagnetic"}, "notes_on_the_results": {"notes": ["The bands touch, cross or nearly do, so any gap is under 0.05 eV.", "The band edges aren't followed once the gap has closed, so how far the bands overlap or have crossed is unknown.", "It is a half-metal in HSE06: the minority spin has a gap of 2.48 eV, with the Fermi level about 0.2 eV above the gap's lower edge.", "In r²SCAN+rVV10 it is a half-metal too.", "The remaining notes are on the crystal's structure and ground state.", "The ground state's bands, in r²SCAN+rVV10, touch or overlap only slightly, and that functional can close a real gap."]}, "run_times": {"this_property": ["HSE06 single point with band energies (12 atoms, 50 k-points, bands at 14 k-points, spin-polarised): 56 s on 16 vCPUs (AMD EPYC).", "HSE06 single point with band energies (12 atoms, 50 k-points, bands at 14 k-points, spin-polarised): 93 s on 32 vCPUs (Intel Xeon).", "PBEsol+U single point, 2 runs (12 atoms, 8 k-points, spin-polarised): 9 to 14 s each on 4 vCPUs (Intel Xeon).", "PBEsol+U search for the lowest filling of the orbitals (12 atoms, 8 k-points, spin-polarised, light settings): 12 s on 4 vCPUs (Intel Xeon).", "Together these used 67 vCPU-minutes."]}}